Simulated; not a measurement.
{"formula": "Rh2SnP", "space_group": "P2_1/c", "property": "relaxed structure and formation energy", "method": {"name": "r²SCAN", "program": "dft", "known_error": "On compounds other than oxides and halides in our tests, it missed measured formation enthalpies by 0.06 eV per atom and volumes by 1.6% on average. Its competing phases and elements may have used any of our builds. Put on one zero, their energies agreed within 0.13 meV per atom in nine of ten, but about one magnetic run in fifty ended in another state."}, "notes": ["A learned potential took the relaxation's first steps, and DFT finished it. No distortion of lower symmetry was looked for, except any that an order of spins or orbitals brings, so the crystal may be unstable against one.", "The values with spin–orbit coupling rest on a further run, with no atom moved. All the others leave it out.", "The hull is built from a list of measured and predicted phases of these elements, in the same method. Most of those were relaxed by a learned potential and then loosely by DFT, which in a few left the potential's cell as it was.", "In our tests the cohesive energies of 22 transition metals missed by 0.4 eV per atom on average, and a compound carries its elements' errors in proportion.", "The states at the Fermi level are averaged over about 0.1 eV.", "A label such as Rh1 counts that element's sites, in the structure's order.", "The formation energy is relative to fcc Rh, grey Sn and black P (measured enthalpies usually start from red P or else from white P, which lies higher).", "Our list of phases has no other structure of this formula, so none was compared.", "r²SCAN puts grey tin, the reference for Sn, about 0.1 eV per atom too far below white tin, the metal (against the real difference in Mehl et al., arXiv:2010.07168). So a metal's formation energy can be about 0.1 eV too high for each Sn atom, as our fit to measured intermetallics also finds, with a wide scatter. That changes its energy above the hull only where elemental Sn is a competing phase."], "structure": {"cell": {"a": 7.26, "b": 6.277, "c": 5.578, "beta": 90.38}, "sites": [["Rh", "4e", 0.0907, 0.2043, 0.4987], ["Rh", "4e", 0.3182, 0.7128, 0.0075], ["Sn", "4e", 0.3857, 0.1036, 0.211], ["P", "4e", 0.1183, 0.5603, 0.3048]], "relaxed_in": "r²SCAN", "before_relaxation": {"source": "a calculated one from the Alexandria database", "space_group": "P2_1/c", "cell": {"a": 7.315, "b": 6.313, "c": 5.623, "beta": 90.42}, "sites": [["Rh", "4e", 0.0905, 0.2044, 0.4971], ["Rh", "4e", 0.3168, 0.7112, 0.0088], ["Sn", "4e", 0.3864, 0.1044, 0.2106], ["P", "4e", 0.118, 0.5596, 0.3061]]}}, "values": {"formation_energy_eV_per_atom": -0.699, "energy_above_hull_meV_per_atom": 0, "cohesive_energy_eV_per_atom": 5.08, "band_gap_eV": 0.0, "states_at_fermi_level_per_eV_per_atom": 0.18, "unenhanced_sommerfeld_coefficient_mJ_per_K2_per_mol_of_atoms": 0.43, "density_g_per_cm3": 9.29, "volume_Å3_per_atom": 15.89, "magnetic_order": "none", "formation_energy_with_spin_orbit_eV_per_atom": -0.694, "band_gap_with_spin_orbit_eV": 0.0, "states_at_fermi_level_with_spin_orbit_per_eV_per_atom": 0.19, "dimensions_of_bonding": 3, "is_polar": false, "nearest_neighbours_Å": {"Rh–P": 2.32, "Rh–Sn": 2.63}, "neighbours": {"Rh1": "4 P (2 at 2.39, 1 at 2.44 and 1 at 2.49 Å), 2 Sn at 2.72 and 2.76 Å and 5 Rh at 2.85 to 3.10 Å", "Rh2": "2 P at 2.32 and 2.41 Å, 4 Sn at 2.63 to 2.75 Å and 4 Rh (2 at 2.83, 1 at 2.97 and 1 at 3.10 Å)", "Sn": "6 Rh at 2.63 to 2.76 Å, 1 P at 3.15 Å and 3 Sn (1 at 3.17 and 2 at 3.34 Å) [1 more P at 3.50 Å]", "P": "6 Rh at 2.32 to 2.49 Å and 1 Sn at 3.15 Å"}, "lowest_mixture_of_other_formulas": [{"formula": "Rh2P", "space_group": "Fm-3m", "share_of_atoms": 0.5, "formation_energy_eV_per_atom": -0.844, "structure_is_from": "the Materials Project"}, {"formula": "RhSn2", "space_group": "Fm-3m", "share_of_atoms": 0.375, "formation_energy_eV_per_atom": -0.407, "structure_is_by_analogy": true}, {"formula": "RhP2", "space_group": "P2_1/c", "share_of_atoms": 0.125, "formation_energy_eV_per_atom": -0.741, "structure_is_from": "the Materials Project"}], "energy_above_that_mixture_meV_per_atom": -31}, "notes_on_the_results": {"notes": ["Through its 4 P, Rh1 shares edges with 5 Rh, and corners with 10 Rh (Rh–P–Rh 80 to 145°). Through its 2 P, Rh2 shares an edge with 1 Rh, and corners with 8 Rh (Rh–P–Rh 73 to 145°). That count leaves out Sn.", "The relaxed crystal is itself among the listed phases, one from Alexandria.", "No lower state came from starting with parallel spins.", "It has no gap, as the valence and conduction bands overlap, by at least 0.28 eV.", "With spin–orbit coupling it has no gap, as the valence and conduction bands overlap by at least 0.26 eV. Without it there is none, as they overlap by at least 0.28 eV. The two overlaps come from different k-points, so a change in them needn't all be the coupling's."]}, "run_times": {"relaxation_and_ground_state": ["The learned potential PET-MAD, first guess at the structure, which DFT may not use (16 atoms): 9 s on 4 vCPUs (AMD EPYC).", "r²SCAN single point, 2 runs (16 atoms): 32 s (36 k-points, spin-polarised) and 35 s (120 k-points, light settings) on 4 vCPUs (Intel Xeon).", "r²SCAN single point, 3 runs (16 atoms): from 13 s to 21 s (both of those: 120 k-points, spin-polarised, light settings) on 16 vCPUs (Intel Xeon), summing to 51 s.", "r²SCAN relaxation (16 atoms, 144 k-points, 7 steps): 29 s on 16 vCPUs (Intel Xeon).", "r²SCAN single point with band energies, 3 runs (16 atoms, 180 k-points): from 13 s (bands at 25 k-points) to 31 s (bands at 272 k-points) on 16 vCPUs (Intel Xeon), summing to 64 s.", "r²SCAN single point with density of states (16 atoms, 72 k-points, 576-point k-mesh for the density of states): 21 s on 16 vCPUs (Intel Xeon).", "r²SCAN+SOC single point with density of states (16 atoms, 72 k-points, 576-point k-mesh for the density of states): 72 s on 16 vCPUs (Intel Xeon).", "r²SCAN+SOC single point with band energies (16 atoms, 72 k-points, bands at 15 k-points): 32 s on 16 vCPUs (Intel Xeon).", "Together these used 77 vCPU-minutes."]}}